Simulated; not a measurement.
{"material": "amorphous Sb₃₃Ag₁₁S₃₉Te₁₇", "nominal_atomic_percent": {"Ag": 11.0, "S": 39.0, "Sb": 33.0, "Te": 17.0}, "how_its_cells_were_made": "The learned potential PET-MAD-S 1.6 cooled 6 melts of about 100 atoms (starting temperature 1300 to 1600 K) at 14 to 17 K/ps, under 1 GPa and with its pressure corrected to DFT's, to 45% of their starting temperature, and then to 300 K in a few ps. VASP, in r²SCAN+rVV10 without spin, then relaxed each glass's atoms and volume at 0 K. The melts were cooled under a load, which was chosen to bring six trial glasses near their measured densities. So fast a quench leaves more disorder than a real glass has, and the composition may really crystallise or unmix.", "cell": "Number 5 of 6. One cell's values scatter about the glass's.", "atoms_in_the_cell": {"Ag": 11, "S": 39, "Sb": 33, "Te": 17}, "structure": {"method": "A learned potential's quench, last relaxed in r²SCAN+rVV10 by our DFT code.", "cubic_cell_side_angstrom": 14.134, "positions_angstrom": {"Ag": [[7.36, 12.76, 5.71], [12.69, 9.13, 5.18], [12.9, 4.97, 0.93], [9.5, 3.1, 2.84], [12.72, 11.41, 3.42], [13.93, 6.18, 7.72], [11.2, 1.87, 0.46], [0.38, 10.31, 0.1], [4.03, 3.91, 3.7], [10.28, 10.03, 2.47], [0.94, 6.56, 2.08]], "S": [[5.91, 8.15, 12.07], [2.58, 0.64, 1.41], [0.97, 11.67, 12.12], [11.59, 1.86, 3.92], [8.32, 12.95, 12.34], [0.8, 7.65, 5.95], [10.46, 5.13, 1.69], [13.6, 0.67, 11.02], [2.81, 0.64, 11.99], [5.04, 3.83, 6.01], [2.26, 1.95, 4.73], [13.49, 2.58, 0.13], [1.96, 4.6, 7.54], [6.16, 11.07, 14.01], [5.6, 2.61, 1.96], [8.08, 7.24, 3.32], [9.52, 4.44, 12.41], [2.9, 6.83, 11.02], [8.54, 4.53, 5.47], [7.37, 7.59, 7.2], [4.54, 2.9, 9.66], [8.46, 12.75, 9.09], [5.14, 11.89, 10.69], [3.88, 7.64, 7.55], [1.97, 13.05, 8.82], [11.58, 10.3, 10.84], [2.28, 4.12, 1.74], [7.76, 4.09, 9.02], [5.2, 8.82, 4.65], [5.88, 4.4, 12.37], [10.33, 1.63, 10.79], [2.38, 12.81, 4.98], [4.34, 11.94, 2.4], [8.77, 1.76, 0.23], [1.16, 3.92, 11.15], [11.3, 8.36, 7.19], [0.52, 12.08, 1.93], [5.65, 0.47, 13.38], [9.94, 1.56, 7.04]], "Sb": [[7.68, 5.75, 13.43], [11.84, 10.12, 13.23], [2.24, 9.4, 7.03], [10.19, 0.01, 4.99], [1.77, 5.66, 12.84], [0.54, 2.46, 2.33], [3.61, 8.9, 12.14], [12.88, 3.93, 11.6], [7.36, 10.27, 12.02], [7.44, 2.57, 6.47], [9.44, 10.01, 7.41], [2.88, 6.1, 5.87], [2.28, 10.91, 3.13], [4.34, 12.53, 12.98], [8.3, 2.39, 11.95], [6.45, 6.63, 5.14], [1.64, 1.13, 9.86], [10.26, 13.33, 10.81], [6.38, 13.89, 9.78], [3.9, 0.15, 3.58], [0.0, 11.92, 9.81], [0.62, 13.97, 13.09], [7.64, 13.64, 0.52], [11.18, 6.23, 3.71], [11.78, 7.88, 9.76], [9.08, 5.92, 7.9], [7.15, 4.67, 1.99], [11.69, 3.12, 6.12], [6.25, 8.74, 2.46], [3.44, 2.53, 7.36], [3.82, 2.49, 0.26], [0.32, 0.22, 4.86], [5.62, 5.05, 9.94]], "Te": [[13.63, 1.4, 7.3], [5.31, 13.71, 7.2], [13.78, 4.92, 3.94], [9.06, 7.68, 10.26], [11.23, 12.36, 7.57], [12.06, 4.74, 8.97], [10.64, 12.79, 2.07], [0.99, 9.27, 9.5], [13.48, 11.61, 6.15], [13.17, 6.59, 12.82], [8.71, 10.62, 4.76], [12.56, 8.41, 2.53], [2.35, 8.49, 0.65], [11.73, 13.08, 13.65], [9.34, 9.13, 14.03], [4.85, 6.33, 1.67], [7.73, 1.03, 3.93]]}}, "density": {"method": "The volume that VASP's r²SCAN+rVV10 gave after the learned potential's quench.", "known_error": "It was about 4% under the measured density in 32 chalcogenide glasses and films.", "g_per_cm3": 5.07}, "thermal_conductivity": {"method": "Calculated by the harmonic theory of Allen and Feldman, in r²SCAN+rVV10 without spin, by our plane-wave PAW DFT code. That relaxed the cell's atoms again at its volume, to 0.003 eV/Å, and found its force constants by perturbation theory, at 420 eV and Γ. They were interpolated to 4×4×4 wavevectors, with the long-ranged forces of the Born charges. A mode's diffusivity sums its couplings to the others by the heat flux, and we gave that sum's delta function a Gaussian's standard deviation of 0.38 meV, which is four spacings of the lower half of the modes. The modes have Bose–Einstein statistics, and the structure is frozen at every temperature. Anharmonicity, the long free paths of sound waves, any electrons' heat and a film's interfaces are left out.", "known_error": "It usually reads low, and it failed its check on changes. For about 35 chalcogenide glasses and films at room temperature, it gave a median of about 0.75 of the measured value, and 0.6 to 1.15 for eight in ten. Most bulk selenides read about 0.7, as did Ge₂Sb₂Te₅, the best-measured film, while one laboratory's films and two Te-rich glasses mostly read high. It followed the changes among bulk Ge–Ga–Se glasses, but among like tellurides it did worse than assuming none. Other temperatures are unchecked, and many such glasses soften or crystallise below 600 K.", "at_300_k_w_per_m_k": 0.183, "along_x_y_and_z_at_300_k_w_per_m_k": [0.197, 0.181, 0.172], "by_temperature_w_per_m_k": {"100 K": 0.158, "150 K": 0.171, "200 K": 0.178, "250 K": 0.181, "300 K": 0.183, "400 K": 0.185, "500 K": 0.186, "600 K": 0.187}}, "run_times": ["r²SCAN+rVV10 relaxation, perturbation theory with a field and Allen–Feldman sums in our DFT code (100 atoms): 2,824 s on 16 vCPUs (AMD EPYC)."]}